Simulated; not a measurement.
{"formula": "Cs2RbPa2O7", "space_group": "I4/mmm", "property": "plasma frequency and Fermi velocity", "method": {"name": "r²SCAN", "program": "The DFT code and BoltzTraP2 26.3.1", "known_error": "In our tests on 28 metals, its plasma frequencies missed the measured ones by 13% in the median and were mostly too high, most of all in the magnets Fe and FeSn, at 1.7 and 2.6 times the measured."}, "notes": ["BoltzTraP2 interpolated the bands from 244 irreducible k-points. The sums over the Fermi surface are at 300 K, without spin–orbit coupling. The plasma frequency is Drude's, unscreened. All electrons are taken to have one mean free path λ, which isn't calculated. Correlations that make electrons heavier are left out.", "In reality an actinide's 5f bands are much changed by spin–orbit coupling and by correlation, which are left out, so these figures are only a rough guide wherever those bands reach the Fermi level.", "The remaining notes are on the crystal's structure and ground state.", "Few compounds of Pa have been made, so a missing competing phase is likelier than usual."], "caution": "The crystal's structure or ground state is in some doubt; see the notes after the results.", "values": {"plasma_frequency_eV": 1.56, "rms_fermi_velocity_1e5_m_per_s": 1.95, "resistivity_times_mean_free_path_1e-16_ohm_m2": 42.5, "lowest_plasma_frequency_eV": 0.67, "highest_plasma_frequency_eV": 1.85, "resistivity_times_mean_free_path_along_best_axis_1e-16_ohm_m2": 30.8, "resistivity_times_mean_free_path_along_worst_axis_1e-16_ohm_m2": 175}, "structure": {"cell": {"a": 4.421, "c": 23.804}, "sites": [["Cs", "4e", 0, 0, 0.1919], ["Rb", "2a", 0, 0, 0], ["Pa", "4e", 0, 0, 0.4083], ["O", "2b", 0, 0, 0.5], ["O", "4e", 0, 0, 0.3239], ["O", "8g", 0, 0.5, 0.0906]], "relaxed_in": "r²SCAN", "starting_structure": "a calculated one from the Alexandria database"}, "ground_state": {"method": "r²SCAN", "program": "dft", "energy_above_hull_meV_per_atom": 31, "magnetic_order": "none"}, "notes_on_the_results": {"notes": ["The plasma frequency is 1.85 eV in the ab plane and 0.67 along c, with a root mean square of 1.56. On their own k-mesh, these sums have 0.48 states per eV and atom at the Fermi level.", "The resistivity times λ is 30.8 × 10⁻¹⁶ Ω m² in the ab plane and 175 along c, with a harmonic mean of 42.5.", "The remaining notes are on the crystal's structure and ground state.", "The ground state's Fermi level lies about 0.4 eV below a gap of about 3.4 eV, with 1 hole between them for every 12 atoms.", "By the formula's charges, its anions' p bands have holes, which r²SCAN tends to spread too far. A real crystal would probably trap those, on single anions or between two, and so have a gap.", "Spin–orbit coupling takes the ground state's density of states at the Fermi level from 0.47 to 0.31 per eV per atom."]}, "run_times": {"this_property": ["r²SCAN single point with band energies (12 atoms, 243 k-points, bands at 45 k-points): 20 s on 4 vCPUs (Intel Xeon).", "r²SCAN single point with band energies, 4 runs (12 atoms, 243 k-points): from 9 s to 12 s (both of those: bands at 320 k-points) on 16 vCPUs, summing to 43 s.", "BoltzTraP2, band interpolation and Boltzmann transport, 3 runs (12 atoms, 6 bands): from 3 s (45 irreducible k-points) to 4 s (244 irreducible k-points) on 4 vCPUs (AMD EPYC), summing to 10 s.", "Together these used 13 vCPU-minutes."]}}